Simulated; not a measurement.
{"formula": "BaPt5Si2", "space_group": "Immm", "property": "electric field gradients and quadrupole couplings", "method": {"name": "r²SCAN", "program": "dft", "known_error": "These runs use's own PAW data, which differ from the ground state's."}, "notes": ["The gradients are for atoms at rest. Vzz is the tensor's principal value of largest size. A coupling is the size of eQVzz/h, for the isotope's tabulated quadrupole moment Q (Stone, IAEA, INDC(NDS)-0833, 2021). A site's number counts its element's sites in the structure's order.", "Spin–orbit coupling is left out, which can move the gradients at and beside Pt. In our tests it moved some heavy elements' by next to nothing, and Bi's in Bi₂Se₃ by over half."], "caution": "Some of these results are doubtful; see the notes after them.", "values": {"sites": {"Ba": {"Vzz_1e21_V_per_m2": -2.99, "asymmetry": 0.21, "isotope": "137Ba", "quadrupole_coupling_size_MHz": 17.1, "highest_NQR_line_MHz": 8.6}, "Pt1": {"Vzz_1e21_V_per_m2": 8.24, "asymmetry": 0.77, "Vzz_axis": "along b"}, "Pt2": {"Vzz_1e21_V_per_m2": -11.8, "asymmetry": 0.34, "Vzz_axis": "towards a neighbouring Si"}, "Si": {"Vzz_1e21_V_per_m2": 3.18, "asymmetry": 0.23}}}, "structure": {"cell": {"a": 3.968, "b": 7.071, "c": 10.131}, "sites": [["Ba", "2a", 0, 0, 0], ["Pt", "2d", 0.5, 0, 0.5], ["Pt", "8l", 0, 0.194, 0.341], ["Si", "4j", 0.5, 0, 0.2641]], "relaxed_in": "r²SCAN", "starting_structure": "a calculated one from the Open Quantum Materials Database"}, "ground_state": {"method": "r²SCAN", "program": "dft", "energy_above_hull_meV_per_atom": 47, "magnetic_order": "none"}, "notes_on_the_results": {"notes": ["By Löwdin's projections in the DFT code, Pt1's d orbitals hold 9.00 electrons, and dxy + dx²−y² − (dxz + dyz)/2 − dz² is −0.15, with z along the axis of Vzz; Pt2's d orbitals hold 9.02 electrons, and dxy + dx²−y² − (dxz + dyz)/2 − dz² is +0.13, with z along the axis of Vzz. These counts move charge from anions to cations, so they compare only between sites with like neighbours, and to about 0.03 electron. A positive imbalance makes Vzz more positive, but uneven p orbitals, which aren't counted, often outweigh it.", "The gradient at Pt1 and Pt2 is what is left of large parts that cancel.", "At Ba and Si, a coarser mesh of k-points may change the gradient by up to a quarter, or by 0.04 × 10²¹ V/m² where it is small.", "We haven't compared a gradient at Pt1 and Pt2 with measurement, so the known error doesn't cover it."]}, "run_times": {"this_property": ["r²SCAN single point with electric field gradients (8 atoms, 3,072 k-points): 3.8 min on 4 vCPUs (Intel Xeon).", "r²SCAN single point with electric field gradients on a coarser k-mesh as a check (8 atoms, 1,536 k-points): 77 s on 4 vCPUs (Intel Xeon).", "r²SCAN single point (8 atoms, 640 k-points): 33 s on 4 vCPUs (AMD EPYC).", "Together these used 23 vCPU-minutes."]}}